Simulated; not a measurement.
{"formula": "Ca2MgAg3Al4", "space_group": "P-4m2", "property": "plasma frequency and Fermi velocity", "method": {"name": "r²SCAN", "program": "The DFT code and BoltzTraP2 26.3.1", "known_error": "In our tests on 28 metals, its plasma frequencies missed the measured ones by 13% in the median and were mostly too high, most of all in the magnets Fe and FeSn, at 1.7 and 2.6 times the measured."}, "notes": ["BoltzTraP2 interpolated the bands from 654 irreducible k-points. The sums over the Fermi surface are at 300 K, without spin–orbit coupling. The plasma frequency is Drude's, unscreened. All electrons are taken to have one mean free path λ, which isn't calculated. Correlations that make electrons heavier are left out."], "values": {"plasma_frequency_eV": 6.09, "rms_fermi_velocity_1e5_m_per_s": 8.07, "resistivity_times_mean_free_path_1e-16_ohm_m2": 11.0, "lowest_plasma_frequency_eV": 5.46, "highest_plasma_frequency_eV": 6.37, "resistivity_times_mean_free_path_along_best_axis_1e-16_ohm_m2": 9.85, "resistivity_times_mean_free_path_along_worst_axis_1e-16_ohm_m2": 14.5}, "structure": {"cell": {"a": 4.226, "c": 11.856}, "sites": [["Ca", "2g", 0, 0.5, 0.2613], ["Mg", "1a", 0, 0, 0], ["Ag", "1b", 0.5, 0.5, 0], ["Ag", "2g", 0, 0.5, 0.6338], ["Al", "1c", 0.5, 0.5, 0.5], ["Al", "1d", 0, 0, 0.5], ["Al", "2g", 0, 0.5, 0.8496]], "relaxed_in": "r²SCAN", "starting_structure": "a calculated one from the Alexandria database"}, "ground_state": {"method": "r²SCAN", "program": "dft", "energy_above_hull_meV_per_atom": 93, "magnetic_order": "none"}, "notes_on_the_results": {"notes": ["The plasma frequency is 6.37 eV in the ab plane and 5.46 along c, with a root mean square of 6.09. On their own k-mesh, these sums have 0.46 states per eV and atom at the Fermi level.", "The resistivity times λ is 9.85 × 10⁻¹⁶ Ω m² in the ab plane and 14.5 along c, with a harmonic mean of 11.0."]}, "run_times": {"this_property": ["r²SCAN single point with band energies (10 atoms, 200 k-points, bands at 50 k-points): 15 s on 4 vCPUs (AMD EPYC).", "r²SCAN single point with band energies, 6 runs (10 atoms, 200 k-points): from 12 s (bands at 105 k-points) to 26 s (bands at 320 k-points) on 16 vCPUs (AMD EPYC), summing to 2.0 min.", "BoltzTraP2, band interpolation and Boltzmann transport, 4 runs (10 atoms, 9 bands): from 9 s (50 irreducible k-points) to 15 s (654 irreducible k-points) on 4 vCPUs (AMD EPYC), summing to 46 s.", "Together these used 37 vCPU-minutes."]}}